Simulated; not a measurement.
{"formula": "Rb3CePu2Se6", "space_group": "C2/m", "property": "band gap", "method": {"name": "HSE06, without phonons or spin–orbit coupling", "program": "dft", "known_error": "We have no test on such magnets, and in our tests on four magnetic dioxides of actinides HSE06 missed the measured gap by 0.3 eV on average."}, "notes": ["The least direct gap is taken within one spin.", "Spin–orbit coupling, which is left out, splits a partly filled f shell, and may change this gap markedly.", "Coordinates of k are in the reciprocal axes of the conventional cell.", "The remaining notes are on the crystal's structure and ground state.", "r²SCAN leaves the 4f electron of trivalent Ce at the Fermi level, which can make an insulator a metal. A partly filled 4f shell has several states in r²SCAN, and a calculation can end in one that is up to 0.1 eV per atom above the lowest.", "A partly filled 5f shell has several states in r²SCAN, and a calculation can end in one that is up to 0.1 eV per atom above the lowest, with another gap and another ranking of the magnetic orders.", "r²SCAN puts the filled 5f levels of plutonium too high and the empty ones too low, so the real gap may be much wider than r²SCAN's.", "r²SCAN+rVV10 can choose the wrong magnetic order, or give one to a crystal that really has none."], "caution": "The crystal's structure or ground state is in some doubt; see the notes after the results.", "structure": {"cell": {"a": 7.496, "b": 13.104, "c": 8.249, "beta": 107.81}, "sites": [["Rb", "2a", 0, 0, 0], ["Rb", "4g", 0, 0.3342, 0], ["Ce", "2d", 0, 0.5, 0.5], ["Pu", "4h", 0, 0.1668, 0.5], ["Se", "4i", 0.2286, 0, 0.7003], ["Se", "8j", 0.2354, 0.3316, 0.7006]], "relaxed_in": "r²SCAN+rVV10", "starting_structure": "a calculated one from the Alexandria database"}, "values": {"band_gap_eV": 2.04, "gap_type": "indirect", "valence_top_at": "Γ", "conduction_bottom_at": "zone-boundary point k = (0.5, 0.5, −0.5)", "least_direct_gap_eV": 2.31, "least_direct_gap_at": "Γ", "band_gap_with_spin_orbit_eV": null}, "ground_state": {"method": "r²SCAN+rVV10", "program": "dft", "energy_above_hull_meV_per_atom": 0, "band_gap_eV": 0.32, "band_gap_with_spin_orbit_eV": 0.4, "magnetic_order": "ferromagnetic", "kind_of_order_is_decided_in_this_method": false}, "notes_on_the_results": {"notes": ["Both edges belong to the majority spin.", "HSE06 with spin–orbit coupling isn't set up here for magnets. The change that the coupling makes in r²SCAN+rVV10 would leave a gap of 2.12 eV, but what it does to this partly filled shell there needn't hold in HSE06.", "The remaining notes are on the crystal's structure and ground state.", "The ground state's moments on plutonium are the spins alone, without the orbital moments that spin–orbit coupling brings. The real moments on plutonium, and their order, may be quite different, or they may vanish.", "The magnetic order is undecided, since the lowest states are too close to rank with confidence."]}, "run_times": {"this_property": ["HSE06 single point with band energies, 2 runs (12 atoms, 3×3×3 k-mesh, bands at 5 k-points, spin-polarised): 4.8 to 21 min each on 16 vCPUs (AMD EPYC).", "PBEsol+U single point, 2 runs (12 atoms, 8 k-points, spin-polarised): 35 s to 9.8 min each on 4 vCPUs (Intel Xeon).", "PBEsol+U search for the lowest filling of the orbitals (12 atoms, 8 k-points, spin-polarised, light settings): 7.7 min on 4 vCPUs (Intel Xeon).", "Together these used 8.1 vCPU-hours."]}}